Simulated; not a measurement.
{"formula": "C10H10AuClN2S2", "space_group": "C2/c", "property": "spin–orbit splittings at the band edges", "method": {"name": "r²SCAN with spin–orbit coupling", "program": "dft", "known_error": "In our tests on 11 semiconductors with no atom heavier than tellurium, r²SCAN's split-off energies were typically 5% under the measured ones (in Carrier and Wei, arXiv:cond-mat/0403409), while its gaps are usually too narrow, and its spin splittings have had only one test against measurement (Sakano et al., arXiv:1205.3005)."}, "notes": ["The bands, and so the gap, were made self-consistent with spin–orbit coupling, with no atom moved.", "The crystal has an inversion, which with time reversal keeps every level twofold, so no band's spins are split.", "Coordinates of k are in the reciprocal axes of the conventional cell.", "The remaining notes are on the crystal's structure and ground state.", "In a crystal of molecules, the gap in r²SCAN+rVV10 was typically 35 to 45% narrower than by G₀W₀ in our tests."], "structure": {"cell": {"a": 10.021, "b": 10.643, "c": 11.61, "beta": 97.54}, "sites": [["N", "8f", 0.2135, 0.0669, 0.3977], ["H", "8f", 0.013, 0.3161, 0.8586], ["H", "8f", 0.1303, 0.0251, 0.3487], ["H", "8f", 0.1317, 0.0435, 0.5517], ["H", "8f", 0.1651, 0.3726, 0.3267], ["H", "8f", 0.1977, 0.4053, 0.7507], ["Au", "4c", 0.25, 0.25, 0], ["C", "8f", 0.0564, 0.3397, 0.4738], ["C", "8f", 0.0673, 0.3499, 0.5958], ["C", "8f", 0.1676, 0.3799, 0.4201], ["C", "8f", 0.1829, 0.3966, 0.6569], ["C", "8f", 0.2198, 0.0737, 0.514], ["S", "8f", 0.081, 0.2774, 0.1121], ["Cl", "4e", 0, 0.9157, 0.25]], "relaxed_in": "r²SCAN+rVV10", "starting_structure": "a measured one from the Crystallography Open Database"}, "values": {"r²SCAN_gap_without_the_coupling_eV": 2.41, "r²SCAN_gap_with_the_coupling_eV": 2.36, "valence_top_at": "near k = (0.5, 0.42, −0.5)", "conduction_bottom_at": "zone-boundary point k = (0, 1, 0)", "valence_spin_splitting_meV": 0, "valence_spin_splitting_coefficient_α_eV_Å": 0, "conduction_spin_splitting_meV": 0, "conduction_spin_splitting_coefficient_α_eV_Å": 0}, "ground_state": {"method": "r²SCAN+rVV10", "program": "dft", "energy_above_hull_meV_per_atom": 188, "magnetic_order": "none"}, "notes_on_the_results": {"notes": ["Without the coupling, neither edge is a threefold level that lies clear of the other bands, so no split-off energy is given."]}, "run_times": {"this_property": ["r²SCAN single point, 2 runs (52 atoms): 5 s (18 k-points) and 11 s (72 k-points) on 16 vCPUs (AMD EPYC).", "r²SCAN single point with band energies, 2 runs (52 atoms, 18 k-points): 11 s (bands at 50 k-points) and 15 s (bands at 53 k-points) on 16 vCPUs (AMD EPYC).", "r²SCAN+SOC single point with band energies (52 atoms, 18 k-points, with a search for the band edges over many further k-points): 19 s on 16 vCPUs (AMD EPYC).", "Together these used 16 vCPU-minutes."]}}